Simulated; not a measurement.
{"formula": "Ga5Sn4", "space_group": "I4/mmm", "property": "relaxed structure and formation energy", "method": {"name": "r²SCAN", "program": "dft", "known_error": "On alloys and other crystals with few anions or none in our tests, it missed measured formation enthalpies by 0.05 eV per atom and volumes by 1.5% on average. Its competing phases and elements may have used any of our builds. Put on one zero, their energies agreed within 0.13 meV per atom in nine of ten, but about one magnetic run in fifty ended in another state."}, "notes": ["A learned potential took the relaxation's first steps, and DFT finished it. No distortion of lower symmetry was looked for, except any that an order of spins or orbitals brings, so the crystal may be unstable against one.", "The values with spin–orbit coupling rest on a further run, with no atom moved. All the others leave it out.", "The hull is built from a list of measured and predicted phases of these elements, in the same method. Most of those were relaxed by a learned potential and then loosely by DFT, which in a few left the potential's cell as it was.", "The states at the Fermi level are averaged over about 0.1 eV.", "A label such as Ga1 counts that element's sites, in the structure's order.", "The formation energy is relative to α-Ga and grey Sn.", "Our list of phases has no other structure of this formula, so none was compared.", "r²SCAN puts grey tin, the reference for Sn, about 0.1 eV per atom too far below white tin, the metal (against the real difference in Mehl et al., arXiv:2010.07168). So a metal's formation energy can be about 0.1 eV too high for each Sn atom, as our fit to measured intermetallics also finds, with a wide scatter. That changes its energy above the hull only where elemental Sn is a competing phase."], "structure": {"cell": {"a": 9.956, "c": 4.057}, "sites": [["Ga", "2a", 0, 0, 0], ["Ga", "8h", 0.3425, 0.3425, 0], ["Sn", "8i", 0.3162, 0, 0]], "relaxed_in": "r²SCAN", "before_relaxation": {"source": "a calculated one from the Alexandria database", "space_group": "I4/mmm", "cell": {"a": 9.817, "c": 4.337}, "sites": [["Ga", "2a", 0, 0, 0], ["Ga", "8h", 0.3396, 0.3396, 0], ["Sn", "8i", 0.3194, 0, 0]]}}, "values": {"formation_energy_eV_per_atom": 0.216, "energy_above_hull_meV_per_atom": 216, "cohesive_energy_eV_per_atom": 2.81, "band_gap_eV": 0.0, "states_at_fermi_level_per_eV_per_atom": 0.4, "unenhanced_sommerfeld_coefficient_mJ_per_K2_per_mol_of_atoms": 0.95, "density_g_per_cm3": 6.8, "volume_Å3_per_atom": 22.34, "magnetic_order": "none", "formation_energy_with_spin_orbit_eV_per_atom": 0.219, "band_gap_with_spin_orbit_eV": 0.0, "states_at_fermi_level_with_spin_orbit_per_eV_per_atom": 0.4, "dimensions_of_bonding": 3, "is_polar": false, "nearest_neighbours_Å": {"Ga–Ga": 3.01, "Ga–Sn": 3.01}, "neighbours": {"Ga1": "8 Ga at 3.01 Å and 4 Sn at 3.15 Å [cuboctahedron]", "Ga2": "6 Ga (2 at 3.01, 2 at 3.14 and 2 at 3.30 Å) and 6 Sn (4 at 3.01 and 2 at 3.42 Å) [cuboctahedron]", "Sn": "7 Ga (4 at 3.01, 1 at 3.15 and 2 at 3.42 Å) and 5 Sn (4 at 3.29 and 1 at 3.66 Å)"}, "lowest_mixture_of_other_formulas": [{"formula": "Ga", "share_of_atoms": 0.556}, {"formula": "Sn", "share_of_atoms": 0.444}], "energy_above_that_mixture_meV_per_atom": 216}, "notes_on_the_results": {"notes": ["No moments survive from a start with parallel spins."]}, "run_times": {"relaxation_and_ground_state": ["The learned potential PET-MAD, first guess at the structure, which DFT may not use (9 atoms): 10 s on 4 vCPUs (Intel Xeon).", "r²SCAN single point, 3 runs (9 atoms): from 5 s (160 k-points, light settings) to 20 s (48 k-points, spin-polarised) on 4 vCPUs (Intel Xeon), summing to 34 s.", "r²SCAN relaxation, 2 runs (9 atoms, 180 k-points): 21 s (2 steps) and 69 s (13 steps) on 4 vCPUs (Intel Xeon).", "r²SCAN relaxation (9 atoms, 648 k-points, 9 steps): 24 s on 16 vCPUs (Intel Xeon).", "r²SCAN single point with band energies (9 atoms, 320 k-points, bands at 129 k-points): 6 s on 16 vCPUs (Intel Xeon).", "r²SCAN single point with density of states (9 atoms, 162 k-points, 1,296-point k-mesh for the density of states): 14 s on 16 vCPUs (Intel Xeon).", "r²SCAN+SOC single point with density of states (9 atoms, 162 k-points, 1,296-point k-mesh for the density of states): 33 s on 16 vCPUs (Intel Xeon).", "Together these used 29 vCPU-minutes."]}}